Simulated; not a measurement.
{"formula": "Li6CoBr6Cl2", "space_group": "R-3m", "property": "effective masses", "method": {"name": "r²SCAN+U without spin–orbit coupling or phonons, as the bare bands' conductivity masses, averaged over each edge's carriers at 300 K", "program": "The DFT code and BoltzTraP2 26.3.1"}, "notes": ["A carrier's mass is the harmonic mean over directions.", "The distance to the next band is the least at one k-point, among the states within 0.1 eV of the edge.", "The masses are averaged over magnetic domains.", "The moments are held in their order, which a real crystal may have lost at 300 K. Another order, even of nearly the same energy, can halve or double a heavy mass.", "Values are capped at 50 mₑ. A heavier mass is only rough, and the interpolation's noise can make it far too light.", "These masses can depend strongly on the U, and with the same U two codes differed by a quarter in one of our tests. Real carriers in such a crystal may hop as small polarons, which are left out.", "The remaining notes are on the crystal's structure and ground state.", "In our tests on five chlorides and bromides, the gap in r²SCAN with a U was up to 1.5 eV too narrow.", "r²SCAN+U can choose the wrong magnetic order, or give one to a crystal that really has none.", "With a U, an order of the d orbitals can distort a crystal far more than it really does."], "caution": "Some of these results are doubtful; see the notes after them.", "values": {"electron_mass_mₑ": "over 50", "electron_masses_by_direction_mₑ": {"in the ab plane": "over 50", "along c": "over 50"}, "electron_density_of_states_mass_mₑ": 17, "effective_density_of_conduction_states_at_300_K_per_cm3": 1.7e+21, "distance_to_the_next_conduction_band_of_its_spin_eV": 0.44, "hole_mass_mₑ": 1.8, "hole_masses_by_direction_mₑ": {"in the ab plane": 1.8, "along c": 1.8}, "hole_density_of_states_mass_mₑ": 2.7, "effective_density_of_valence_states_at_300_K_per_cm3": 1.1e+20, "distance_to_the_next_valence_band_of_its_spin_eV": 0.18}, "structure": {"cell": {"a": 7.609, "c": 18.573}, "sites": [["Li", "9d", 0.5, 0, 0.5], ["Li", "9e", 0.5, 0, 0], ["Co", "3a", 0, 0, 0], ["Br", "18h", 0.1621, 0.8379, 0.0806], ["Cl", "6c", 0, 0, 0.2496]], "relaxed_in": "r²SCAN+U (U = 2.3 eV on Co)", "starting_structure": "a calculated one, made by putting other elements into a structure from the Materials Project or the Crystallography Open Database and relaxing it with the learned potential PET-OMat"}, "ground_state": {"method": "r²SCAN+U", "program": "dft", "energy_above_hull_meV_per_atom": 15, "magnetic_order": "antiferromagnetic"}, "notes_on_the_results": {"notes": ["Electrons: 100 mₑ in the ab plane and 380 along c, with a harmonic mean of 140. Their density-of-states mass, with all bands and valleys, is 16.8 mₑ. At the edge's own wavevector, the next band of its spin lies 0.57 eV higher. Among the states within 0.1 eV of the edge, that vertical distance falls to about 0.44 eV.", "The magnetic cell is twice as large as the crystal's primitive cell. That folds the bands, so the next band can be the same one, brought from another wavevector.", "The remaining notes are on the crystal's structure and ground state.", "The crystal's structure is within 0.1 Å of space group Fm-3m.", "The crystal's relaxation began in space group Fm-3m with 15 atoms in the primitive cell, and didn't keep that symmetry."], "on_the_method": {"known_error": "We have no test on magnets or on bands as narrow as its electrons', whose masses depend strongly on the functional and the U, and whose real carriers often hop as small polarons."}}, "run_times": {"this_property": ["r²SCAN+U single point with band energies, 6 runs (30 atoms, 64 k-points, spin-polarised): from 17 s (bands at 33 k-points) to 3.0 min (bands at 320 k-points) on 16 vCPUs, summing to 9.7 min.", "BoltzTraP2, band interpolation and Boltzmann transport (30 atoms, 10 bands, 442 irreducible k-points): 4 s on 4 vCPUs (AMD EPYC).", "Together these used 2.6 vCPU-hours."]}}